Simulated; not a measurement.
{"formula": "Cr4AlSi", "space_group": "P4/mmm", "property": "relaxed structure and formation energy", "method": {"name": "r²SCAN", "program": "dft", "known_error": "On magnetic metals in our tests, it missed measured formation enthalpies by 0.08 eV per atom and volumes by 2% on average. Its competing phases and elements may have used any of our builds. Put on one zero, their energies agreed within 0.13 meV per atom in nine of ten, but about one magnetic run in fifty ended in another state."}, "notes": ["A learned potential took the relaxation's first steps, and DFT finished it. No distortion of lower symmetry was looked for, except any that an order of spins or orbitals brings, so the crystal may be unstable against one.", "The hull is built from a list of measured and predicted phases of these elements, in the same method. Most of those were relaxed by a learned potential and then loosely by DFT, which in a few left the potential's cell as it was.", "In our tests the cohesive energies of 22 transition metals missed by 0.4 eV per atom on average, and a compound carries its elements' errors in proportion.", "The states at the Fermi level are averaged over about 0.1 eV.", "A label such as Cr1 counts that element's sites, in the structure's order.", "The formation energy is relative to antiferromagnetic bcc Cr, fcc Al and diamond Si.", "Our list of phases has no other structure of this formula, so none was compared.", "r²SCAN puts the magnetic metals Cr, Fe and Co too low in energy beside many of their compounds, so one that has been made can seem unstable, most of all where that element is among its competing phases. In our tests, the formation energies of CoSb, Co₂P, Zr₂Co, HfCo₂, FeGe, FeSi and Cr₃Si lay about 0.1 to 0.2 eV per atom above measured ones, but those of Pt's alloys with Cr or Fe (CrPt₃, FePt, FePt₃ and Fe₃Pt) lay about as far below.", "r²SCAN can give a metal moments that are too large, or that the real one lacks, and can choose the wrong order."], "structure": {"cell": {"a": 2.99, "c": 8.419}, "sites": [["Cr", "2g", 0, 0, 0.3394], ["Cr", "2h", 0.5, 0.5, 0.1818], ["Al", "1a", 0, 0, 0], ["Si", "1d", 0.5, 0.5, 0.5]], "relaxed_in": "r²SCAN", "before_relaxation": {"source": "a calculated one from the Open Quantum Materials Database", "space_group": "P4/mmm", "cell": {"a": 2.929, "c": 8.397}, "sites": [["Cr", "2g", 0, 0, 0.3307], ["Cr", "2h", 0.5, 0.5, 0.1899], ["Al", "1a", 0, 0, 0], ["Si", "1d", 0.5, 0.5, 0.5]]}}, "values": {"formation_energy_eV_per_atom": -0.097, "energy_above_hull_meV_per_atom": 87, "cohesive_energy_eV_per_atom": 3.8, "band_gap_eV": 0.0, "states_at_fermi_level_per_eV_per_atom": 0.43, "unenhanced_sommerfeld_coefficient_mJ_per_K2_per_mol_of_atoms": 1.02, "density_g_per_cm3": 5.8, "volume_Å3_per_atom": 12.55, "magnetic_order": "ferrimagnetic", "kind_of_order_is_decided_in_this_method": true, "net_moment_μB_per_formula_unit": 0.76, "dimensions_of_bonding": 3, "is_polar": false, "nearest_neighbours_Å": {"Cr–Cr": 2.5, "Cr–Si": 2.51, "Cr–Al": 2.61}, "neighbours": {"Cr1": "9 Cr (4 at 2.50, 1 at 2.70 and 4 at 2.99 Å), 4 Si at 2.51 Å and 1 Al at 2.86 Å", "Cr2": "9 Cr (4 at 2.50, 4 at 2.99 and 1 at 3.06 Å), 4 Al at 2.61 Å and 1 Si at 2.68 Å", "Al": "10 Cr (8 at 2.61 and 2 at 2.86 Å) and 4 Al at 2.99 Å", "Si": "10 Cr (8 at 2.51 and 2 at 2.68 Å)"}, "shortest_distances_of_other_pairs_Å": {"Si–Si": 2.99}, "lowest_mixture_of_other_formulas": [{"formula": "Cr3Si", "space_group": "Pm-3n", "share_of_atoms": 0.667, "formation_energy_eV_per_atom": -0.161, "structure_is_from": "the Materials Project"}, {"formula": "CrAl", "space_group": "Pm-3m", "share_of_atoms": 0.333, "formation_energy_eV_per_atom": -0.232, "structure_is_by_analogy": true}], "energy_above_that_mixture_meV_per_atom": 87}, "run_times": {"relaxation_and_ground_state": ["The learned potential PET-OMat, first guess at the structure, which DFT may not use (6 atoms): 18 s on 4 vCPUs (AMD EPYC).", "r²SCAN single point, 4 runs (6 atoms, spin-polarised): from 28 s (128 k-points) to 2.9 min (384 k-points, light settings) on 4 vCPUs (Intel Xeon), summing to 7.0 min.", "r²SCAN relaxation, 2 runs (6 atoms, 486 k-points): 24 s (7 steps) and 37 s (spin-polarised, 8 steps) on 4 vCPUs (Intel Xeon).", "r²SCAN relaxation, 5 runs (spin-polarised): from 11 s to 36 s (both of those: 12 atoms, 243 k-points, 8 steps) on 16 vCPUs, summing to 1.9 min.", "r²SCAN single point, 27 runs: from 8 s (6 atoms, 432 k-points, light settings) to 39 s (12 atoms, 243 k-points, spin-polarised, light settings) on 4 vCPUs (Intel Xeon), summing to 11 min.", "r²SCAN single point, 6 runs (12 atoms, spin-polarised, light settings): from 6 s to 20 s (both of those: 288 k-points) on 16 vCPUs, summing to 63 s.", "r²SCAN relaxation, 2 runs (12 atoms, 243 k-points, spin-polarised, 6 steps): 22 to 41 s each on 16 vCPUs (AMD EPYC).", "r²SCAN single point with band energies (6 atoms, 1,152 k-points, bands at 278 k-points, spin-polarised): 11 s on 16 vCPUs (Intel Xeon).", "Together these used 2.4 vCPU-hours."]}}